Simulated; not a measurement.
{"formula": "KPaTiO5", "space_group": "C2/c", "property": "Bader charges", "method": {"name": "r²SCAN, with Bader's analysis of the density", "program": "our DFT code", "known_error": "In our tests on over 100 crystals, our DFT code's and VASP's mean charges of an element differed by 0.01 e in the median, and by about 0.3 e at most, in perchlorates, where our DFT code's match a calculation with all the electrons."}, "notes": ["A Bader charge is not an oxidation state: in a salt it's usually smaller, and in an alloy it also counts how the atoms share the space.", "Our own script averages the atoms' charges, and gives any maximum of the density on a bond between two like atoms of a non-metal or metalloid to those atoms.", "The values leave out spin–orbit coupling.", "The remaining notes are on the crystal's structure and ground state.", "Few compounds of Pa have been made, so a missing competing phase is likelier than usual.", "Where empty 5f levels set the gap, that in r²SCAN can be far narrower than a hybrid functional's, and we haven't tested it against measurement.", "With spin–orbit coupling a gap in r²SCAN is usually too narrow, so it needn't be nearer the real one than the gap without."], "structure": {"cell": {"a": 7.477, "b": 9.842, "c": 8.045, "beta": 114.89}, "sites": [["K", "4e", 0, 0.3328, 0.25], ["Pa", "4a", 0, 0, 0], ["Ti", "4e", 0, 0.6857, 0.25], ["O", "4e", 0, 0.0677, 0.25], ["O", "8f", 0.0896, 0.2053, 0.6164], ["O", "8f", 0.193, 0.4275, 0.899]], "relaxed_in": "r²SCAN", "starting_structure": "a calculated one from the Alexandria database"}, "values": {"mean_charges_e": {"K": 0.86, "Pa": 3.02, "Ti": 2.24, "O": -1.23}, "mean_basin_volumes_Å3": {"K": 19.7, "Pa": 15.9, "Ti": 8.6, "O": 18.0}}, "ground_state": {"method": "r²SCAN", "program": "our DFT code", "energy_above_hull_meV_per_atom": 34, "magnetic_order": "none"}, "run_times": {"this_property": ["Our DFT code, r²SCAN single point with Bader charges (16 atoms, 180 k-points): 18 s on 16 vCPUs (AMD EPYC)."]}}